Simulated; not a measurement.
{"material": "amorphous Sr₃₇Al₃₃Si₃₀ oxide", "nominal_atomic_percent": {"Al": 13.39, "O": 59.43, "Si": 12.17, "Sr": 15.01}, "how_its_cells_were_made": "The learned potential PET-MAD-S 1.6 cooled 6 melts of about 100 atoms (starting temperature 3800 to 4300 K) at 84 to 94 K/ps, with its pressure corrected to DFT's, to 45% of their starting temperature, and then to 300 K in a few ps. VASP, in r²SCAN+rVV10 without spin, then relaxed each glass's atoms and volume at 0 K. Springs kept the hot anions from pairing. So fast a quench leaves more disorder than a real glass has, and the composition may really crystallise or unmix.", "cells": 6, "density": {"method": "The volume that VASP's r²SCAN+rVV10 gave after the learned potential's quench.", "known_error": "It was 4% from the measured density (root mean square) in 45 oxide glasses and dense films.", "g_per_cm3": 3.38}, "thermal_conductivity": {"method": "Calculated by the harmonic theory of Allen and Feldman, in r²SCAN+rVV10 without spin, by our plane-wave PAW DFT code. That relaxed each cell's atoms again at its volume, to 0.003 eV/Å, and found its force constants by perturbation theory, at 500 eV and Γ. They were interpolated to 4×4×4 wavevectors, with the long-ranged forces of the Born charges. A mode's diffusivity sums its couplings to the others by the heat flux, and we gave that sum's delta function a Gaussian's standard deviation of 1.2 to 1.3 meV, which is four spacings of the lower half of the modes. The modes have Bose–Einstein statistics, and the structure is frozen at every temperature. Anharmonicity, the long free paths of sound waves, any electrons' heat and a film's interfaces are left out.", "known_error": "It usually reads low, and it failed its check on films. For about 55 bulk oxide glasses at room temperature, it gave a median 0.8 of the measured value, and 0.65 to 1.1 for eight in ten. About a quarter of those were measured as diffusivities, which we multiplied by our own heat capacities. For 19 oxide and nitride films the median was 0.8 too, but that range was 0.5 to 1.6, and it predicted the changes between one laboratory's films no better than assuming none. In–Zn and In–Ga–Zn oxides read 0.45 to 0.75, and no oxide of Hf or Zr could be checked. Other temperatures are nearly unchecked, and the cold values can be much lower still, as Si₃N₄'s was at 100 K.", "numerical_tests": "In tests on three to fourteen oxide cells each, other k-points, a higher cutoff or HSE06 moved the value at 300 K by under 2%. Twice the atoms moved Al₂O₃'s by 2%, and SiO₂'s by −1 ± 8%. VASP's force constants, with our own sum, agreed within 3% in two cells.", "cautions": ["Some of these results are doubtful; see the notes after them."], "at_300_k_w_per_m_k": 0.676, "its_standard_error_over_the_cells": 0.007, "by_cell_at_300_k_w_per_m_k": {"1": 0.67, "2": 0.685, "3": 0.684, "4": 0.649, "5": 0.695, "6": 0.674}, "thermal_diffusivity_at_300_k_mm2_per_s": 0.347, "by_temperature_w_per_m_k": {"100 K": 0.38, "150 K": 0.501, "200 K": 0.581, "250 K": 0.636, "300 K": 0.676, "400 K": 0.729, "500 K": 0.761, "600 K": 0.781}, "notes_on_the_results": {"cautions": ["In cell 6, some interpolated modes away from Γ are imaginary, and are left out."]}}, "minimum_thermal_conductivity": {"method": "Cahill and Pohl's formula, for comparison, with the speeds of sound from Voigt's averages of VASP's r²SCAN+rVV10 elastic constants. For those a learned potential proposed how the ions follow a strain.", "known_error": "For about 75 oxides and nitrides, the value at 300 K was a median 1.0 times the measured one, and 0.7 to 1.6 for eight in ten. Such cells' Young's moduli average about a fifth under the measured ones, so the speeds are probably a tenth low.", "longitudinal_and_transverse_speeds_km_per_s": [5.24, 2.82], "at_300_k_w_per_m_k": 0.91, "at_high_temperature_w_per_m_k": 1.0}, "thermodynamics": {"method": "Our harmonic sums over the same r²SCAN+rVV10 modes of our DFT code, at constant volume.", "known_error": "They weren't checked against measurements. They leave out anharmonicity, expansion, the glass transition and the configurational entropy.", "heat_capacity_j_per_g_k": {"100 K": 0.248, "150 K": 0.361, "200 K": 0.449, "250 K": 0.52, "300 K": 0.577, "400 K": 0.658, "500 K": 0.709, "600 K": 0.742}, "vibrational_entropy_at_300_k_j_per_k_and_mole_of_atoms": 18.5, "zero_point_energy_mev_per_atom": 82.4}, "vibrations": {"method": "Our sums over the same harmonic r²SCAN+rVV10 modes and Allen–Feldman diffusivities of our DFT code, with the cells pooled. A participation ratio is 1 where all atoms share a mode's energy equally.", "known_error": "They weren't checked against measurements. In four cells of various glasses, VASP's wavenumbers agreed within about 5 cm⁻¹ (root mean square). So small a cell describes the lowest band poorly, and overstates a localised mode's participation ratio.", "columns": ["per cent of the modes", "their mean diffusivity in mm²/s", "per cent of the conductivity at 300 K", "their mean participation ratio at Γ", "per cent of the infrared intensity at Γ, by the Born charges of every cell"], "by_wavenumber_per_cm": {"0 to 100": [9.6, 0.583, 23.4, 0.2, 1.3], "100 to 200": [17.9, 0.448, 32.2, 0.35, 5.0], "200 to 300": [13.9, 0.33, 17.1, 0.44, 5.1], "300 to 400": [12.0, 0.304, 12.1, 0.39, 6.9], "400 to 500": [10.9, 0.244, 7.7, 0.36, 9.7], "500 to 600": [6.3, 0.153, 2.4, 0.28, 4.9], "600 to 700": [6.3, 0.158, 2.0, 0.24, 7.4], "700 to 800": [5.0, 0.108, 0.9, 0.16, 9.4], "800 to 900": [5.7, 0.099, 0.7, 0.1, 18.0], "900 to 1000": [6.9, 0.145, 0.9, 0.14, 19.0], "1000 to 1100": [5.1, 0.18, 0.7, 0.12, 12.3], "1100 to 1200": [0.4, 0.107, 0.0, 0.03, 1.0]}}, "dielectric_response": {"method": "Perturbation theory in r²SCAN+rVV10 by our DFT code, on a shifted 2×2×2 mesh, with the ions' part from the harmonic modes at Γ. One soft mode can dominate that part in a cell, so these are medians over every cell.", "known_error": "These weren't themselves checked against measurements. In 356 oxide cells both constants were a median 2% above those of a method in VASP, whose static constant erred by about 25% against measured oxides. That one was 1.6 to 1.8 times too high for five of nine films with much La or Zr, and only 0.4 to 0.6 of the four highest measured constants, those of Nb₂O₅, SrTa₂O₆, LaLuO₃ and a bismuth borate.", "electronic_dielectric_constant": 2.64, "static_dielectric_constant": 8.44, "mean_born_charges_e": {"Al": 2.53, "O": -1.79, "Si": 2.99, "Sr": 2.41}}, "run_times": ["r²SCAN+rVV10 relaxation, perturbation theory with a field and Allen–Feldman sums in our DFT code, 6 runs (96 to 104 atoms): 389 to 607 s each on 16 vCPUs (AMD EPYC)."]}